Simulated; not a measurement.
{"formula": "V6AuSn", "space_group": "Pm-3", "property": "relaxed structure and formation energy", "method": {"name": "r²SCAN", "program": "our DFT code", "known_error": "On magnetic metals in our tests, it missed measured formation enthalpies by 0.08 eV per atom and volumes by 2% on average. Its competing phases and elements may have used any of our builds. Put on one zero, their energies agreed within 0.13 meV per atom in nine of ten, but about one magnetic run in fifty ended in another state."}, "notes": ["A learned potential took the relaxation's first steps, and DFT finished it. No distortion of lower symmetry was looked for, except any that an order of spins or orbitals brings, so the crystal may be unstable against one.", "The values with spin–orbit coupling rest on a further run, with no atom moved and the spins started along c. All the others leave it out. In our tests on six compounds, our DFT code and VASP differed by 0.01 eV per atom on average in the coupling's effect on the formation energy.", "The hull is built from a list of measured and predicted phases of these elements, in the same method. Most of those were relaxed by a learned potential and then loosely by DFT, which in a few left the potential's cell as it was.", "In our tests the cohesive energies of 22 transition metals missed by 0.4 eV per atom on average, and a compound carries its elements' errors in proportion.", "The states at the Fermi level are averaged over about 0.1 eV.", "The formation energy is relative to bcc V, fcc Au and grey Sn.", "Our list of phases has no other structure of this formula, so none was compared.", "r²SCAN puts grey tin, the reference for Sn, about 0.1 eV per atom too far below white tin, the metal (against the real difference in Mehl et al., arXiv:2010.07168). So a metal's formation energy can be about 0.1 eV too high for each Sn atom, as our fit to measured intermetallics also finds, with a wide scatter. That changes its energy above the hull only where elemental Sn is a competing phase.", "r²SCAN can give a metal moments that are too large, or that the real one lacks, and can choose the wrong order."], "caution": "Some of these results are doubtful; see the notes after them.", "structure": {"cell": {"a": 4.955}, "sites": [["V", "6f", 0.2459, 0, 0.5], ["Au", "1a", 0, 0, 0], ["Sn", "1b", 0.5, 0.5, 0.5]], "relaxed_in": "r²SCAN", "before_relaxation": {"source": "a calculated one from the Open Quantum Materials Database", "space_group": "Pm-3", "cell": {"a": 4.9}, "sites": [["V", "6f", 0.2435, 0, 0.5], ["Au", "1a", 0, 0, 0], ["Sn", "1b", 0.5, 0.5, 0.5]]}}, "values": {"formation_energy_eV_per_atom": -0.115, "energy_above_hull_meV_per_atom": 19, "cohesive_energy_eV_per_atom": 4.45, "band_gap_eV": 0.0, "states_at_fermi_level_per_eV_per_atom": 1.06, "unenhanced_sommerfeld_coefficient_mJ_per_K2_per_mol_of_atoms": 2.49, "density_g_per_cm3": 8.48, "volume_Å3_per_atom": 15.21, "magnetic_order": "antiferromagnetic", "kind_of_order_is_decided_in_this_method": true, "net_moment_μB_per_formula_unit": 0.0, "formation_energy_with_spin_orbit_eV_per_atom": -0.133, "band_gap_with_spin_orbit_eV": 0.0, "states_at_fermi_level_with_spin_orbit_per_eV_per_atom": 1.06, "dimensions_of_bonding": 3, "is_polar": false, "nearest_neighbours_Å": {"V–V": 2.44, "V–Au": 2.76, "V–Sn": 2.78}, "neighbours": {"V": "10 V (1 at 2.44, 1 at 2.52 and 8 at 3.03 Å), 2 Au at 2.76 Å and 2 Sn at 2.78 Å", "Au": "12 V at 2.76 Å [icosahedron]", "Sn": "12 V at 2.78 Å [icosahedron]"}, "lowest_mixture_of_other_formulas": [{"formula": "V3Au", "space_group": "Pm-3n", "share_of_atoms": 0.5, "formation_energy_eV_per_atom": -0.121, "structure_is_from": "the Materials Project"}, {"formula": "V3Sn", "space_group": "Pm-3n", "share_of_atoms": 0.5, "formation_energy_eV_per_atom": -0.147, "structure_is_from": "the Materials Project"}], "energy_above_that_mixture_meV_per_atom": 19}, "notes_on_the_results": {"notes": ["In its magnetic order, a distortion strains the crystal by up to 1.4% and shifts atoms by up to 0.04 Å, which is averaged out in the structure that is given."]}, "run_times": {"relaxation_and_ground_state": ["The learned potential PET-OMat, first guess at the structure, which DFT may not use (8 atoms): 9 s on 4 vCPUs (AMD EPYC).", "Our DFT code, r²SCAN single point, 11 runs (8 atoms): from 4 s (432 k-points, light settings) to 37 s (5×5×5 k-mesh, spin-polarised) on 4 vCPUs (Intel Xeon), summing to 3.4 min.", "Our DFT code, r²SCAN single point, 8 runs (spin-polarised): from 12 s (16 atoms, 6×6×6 k-mesh, light settings) to 59 s (16 atoms, 216 k-points, light settings) on 16 vCPUs (Intel Xeon), summing to 3.7 min.", "Our DFT code, r²SCAN relaxation, 5 runs (spin-polarised): from 8 s (8 atoms, 432 k-points, 4 steps) to 90 s (16 atoms, 6×6×6 k-mesh, 6 steps) on 16 vCPUs (Intel Xeon), summing to 4.5 min.", "Our DFT code, r²SCAN single point with band energies (8 atoms, 686 k-points, bands at 342 k-points, spin-polarised): 71 s on 16 vCPUs (Intel Xeon).", "Our DFT code, r²SCAN single point with density of states (8 atoms, 160 k-points, 1,280-point k-mesh for the density of states, spin-polarised): 30 s on 16 vCPUs (Intel Xeon).", "Our DFT code, r²SCAN+SOC single point with density of states (8 atoms, 160 k-points, 1,280-point k-mesh for the density of states): 2.8 min on 16 vCPUs (Intel Xeon).", "Together these used 3.6 vCPU-hours."]}}